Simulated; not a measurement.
{"formula": "As2O5", "space_group": "P2_12_12_1", "property": "point defect", "of": {"defect": "F on O's site", "site": ["O", "4a", 0.0965, 0.3161, 0.5408]}, "method": {"name": "HSE06 supercell at one k-point, with the atoms held where r²SCAN left them after a search in PBEsol, and corrected for its size", "program": "VASP 6.6.1, with our DFT code for the band gap and the permittivities, and pydefect 0.10.1 for the correction"}, "notes": ["Only the nearest neighbours are listed, so longer bonds may be left out.", "The remaining notes are on the crystal's structure and ground state.", "The gap in r²SCAN is typically 20 to 30% too narrow, by our tests."], "caution": "Some of these results are doubtful; see the notes after them.", "values": {"host_band_gap_eV": 3.77, "stable_charges": null, "transition_levels": [{"charges": "+1/-1", "above_valence_band_eV": null, "below_conduction_band_eV": null}]}, "structure": {"cell": {"a": 4.643, "b": 8.49, "c": 8.692}, "sites": [["As", "4a", 0.1156, 0.0326, 0.284], ["As", "4a", 0.1221, 0.6528, 0.902], ["O", "4a", 0.0492, 0.0049, 0.4748], ["O", "4a", 0.0965, 0.3161, 0.5408], ["O", "4a", 0.1392, 0.1088, 0.7538], ["O", "4a", 0.1755, 0.52, 0.3306], ["O", "4a", 0.2109, 0.2233, 0.2525]], "relaxed_in": "r²SCAN", "starting_structure": "a measured one from the Crystallography Open Database"}, "ground_state": {"method": "r²SCAN", "program": "our DFT code", "energy_above_hull_meV_per_atom": 0, "magnetic_order": "none"}, "notes_on_the_results": {"notes": ["Charges from +1 to −1 were calculated, in a supercell of 84 atoms whose images lie 9.7 Å apart. There, at one mean-value k-point, away from Γ, VASP relaxed twelve defect structures with PBEsol, and then, with r²SCAN, the best at each charge that the defect held. A relaxation stops, often at its first step in the second functional, once it is predicted to gain under 4 meV more in the first or 8 meV in the second, and that gain is counted. One that runs out of steps may have up to 50 meV left. The size correction (after Kumagai and Oba) uses a static permittivity of 7.9 to 10.5 by axis. Of three sites it is on the one that is lowest at a charge of +1, by 0.74 and 0.74 eV in PBEsol. Its other charges were started only there, and on another site its levels may differ. Of the five sites that O has, only three were calculated.", "VASP then ran HSE06 on three of the defect's structures and on the perfect cell, with the atoms held. Those are the states that were stable in r²SCAN or might become so, and the hybrid hasn't tested any other charge. The valence-band top is the perfect cell's highest level, moved by r²SCAN's step from its k-point to the true top, and the gap of 3.8 eV is HSE06's by our DFT code.", "As the Fermi level rises through the gap, the defect's charge seems to go from +1 to −1. (+1/−1) isn't settled: at a charge of 0, the study in r²SCAN, with self-interaction taken out, traps its electron, and the hybrid binds it less than that study does, and by under 0.6 eV if at all, on a structure from that study. Whatever that state's energy, the charges +1 and −1 cross 3.55 eV above the valence-band top and 0.22 eV below the conduction-band bottom, so the donor level is at least that deep. The charge of −1 may not be stable at all, since the state at a charge of 0 may lie lower.", "Counting from the valence-band top, the study from r²SCAN's energies, in the same gap, has (+1/0) at 3.10 eV. That study's energy at a charge of 0 isn't plain r²SCAN's, whose self-interaction tends to spread a carrier. The trapped electron's energy is taken from its orbital, as calculated in the same structure without that carrier. Not all of that study's levels are settled.", "At a charge of +1, it has 2 As at 1.97 Å, where O had 2 As at 1.79 Å. At a charge of −1, it has 1 As at 1.78 Å, where O had 2 As at 1.79 Å (of which 1 As is now 2.39 Å away), and lies 0.4 Å off the site, and one O atom has moved 0.9 Å away from the defect's site.", "With self-interaction taken out, the study in r²SCAN traps an electron 0.67 eV from the conduction-band bottom, at a charge of 0. Methods can differ by half an eV or more on such a carrier, even on one structure.", "At a charge of −1 the extra electrons spread widely from each of the search's usual starting structures that settled in PBEsol, whose conduction band lies too low. So three distorted starting structures were relaxed again at a k-point where that band lies 0.84 eV higher. The lowest structure that kept those electrons localised was relaxed in r²SCAN at the usual k-point, and kept them there too.", "These further numbers aren't settled. A state at a charge of 0 isn't counted, since a carrier is bound less than in r²SCAN with its self-interaction taken out. If it is counted, then by HSE06's own states, at +1, 0 and −1, the metastable (+1/0) lies 0.07 eV below the conduction-band bottom.", "No starting structure put a second electron into the first one's distortion, so a state with two may lie lower than any here, which would deepen its level or add one.", "HSE06 often makes so wide a gap too narrow, by a few tenths of an eV or, in the widest, by over 2 eV, so levels may lie further from one edge or both than is given, and one just inside the true gap may be missed."], "on_the_method": {"known_error": "Twenty donors' levels were 0.13 eV from measured ones on average, but the eight deeper than 0.1 eV were 0.3 off and the worst 1.2."}}, "run_times": {"this_property": ["Our DFT code, r²SCAN single point (28 atoms, 45 k-points): 20 s on 4 vCPUs (Intel Xeon).", "Our DFT code, HSE06 single point (28 atoms, 45 k-points): 86 s on 16 vCPUs (AMD EPYC).", "Our DFT code, r²SCAN single point with band energies (28 atoms, 72 k-points, bands at 4 k-points): 37 s on 4 vCPUs (Intel Xeon).", "Our DFT code, r²SCAN DFPT Γ-point phonons, permittivity and Born charges with their ground state (28 atoms, 54 k-points, further k-points of its own for the field's response): 2.8 min on 16 vCPUs (AMD EPYC).", "pydefect, finite-size charge corrections, 17 runs: 2 to 3 s each on 4 vCPUs (AMD EPYC), summing to 39 s.", "Its runs, timed or not, include those on the perfect crystal, and the semilocal search for the defect's structures."]}}